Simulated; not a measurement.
{"formula": "Ti2CF2", "space_group": "P-3m1", "property": "band gap", "method": {"name": "HSE06, without phonons or spin–orbit coupling", "program": "dft", "known_error": "In our tests HSE06 closed several narrow gaps, of up to 0.3 eV, and an optical one of 0.75 eV. A zero can also be false where the real crystal has a lower symmetry."}, "notes": ["The calculation keeps the crystal's symmetry, so it could miss a gap that needs orbitals or charges to order, or atoms to pair."], "values": {"band_gap_eV": 0.0}, "structure": {"cell": {"a": 3.038, "c": 6.942}, "sites": [["Ti", "2d", "1/3", "2/3", 0.1635], ["C", "1a", 0, 0, 0], ["F", "2d", "1/3", "2/3", 0.6597]], "relaxed_in": "r²SCAN+rVV10", "starting_structure": "a guess, made by putting other elements into another crystal's structure, and relaxing or resizing it with learned potentials"}, "ground_state": {"method": "r²SCAN+rVV10", "program": "dft", "energy_above_hull_meV_per_atom": 0, "band_gap_eV": 0.0, "magnetic_order": "none"}, "run_times": {"this_property": ["HSE06 single point with band energies (5 atoms, 243 k-points, bands at 7 k-points): 11 s on 16 vCPUs (AMD EPYC).", "HSE06 single point (5 atoms, 243 k-points): 7 s on 16 vCPUs (AMD EPYC).", "Together these used 4.8 vCPU-minutes."]}}